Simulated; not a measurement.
{"formula": "KNbO3", "space_group": "Amm2", "property": "Raman spectrum", "method": {"name": "harmonic modes at Γ, from force constants, Born charges and Raman tensors by perturbation theory in r²SCAN, with Placzek's formula for a powder's areas at 532 nm and 300 K, off resonance", "program": "The DFT code, with our own scripts for the modes, their symmetries and their areas", "known_error": "In our tests on 40 insulators, half of 110 measured Raman lines were met within 1.4%, and nine in ten within 7%."}, "notes": ["Strongest means of largest area. Widths aren't calculated, and a narrow line may stand taller.", "A mode whose frequency is imaginary or zero has no Raman strength.", "Only a few kinds of bond are examined in naming a mode's motion, so it may also stretch others.", "A negative frequency is an imaginary one.", "Stability away from Γ wasn't calculated.", "The remaining notes are on the crystal's structure and ground state.", "The gap in r²SCAN is typically 20 to 30% too narrow, by our tests."], "caution": "Some of these results are doubtful; see the notes after them.", "values": {"lines_allowed_by_symmetry": 12, "strongest_line_cm-1": null, "strongest_line_percent_of_area": null, "strongest_line_efficiency_1e-9_per_cm_per_sr": null, "total_efficiency_1e-9_per_cm_per_sr": null, "lines": [{"frequency_cm-1": -40, "symmetry": "B1", "area_percent_of_strongest": null, "kinetic_energy_and_motion": "O 60%, Nb 39%; stretches Nb–O"}, {"frequency_cm-1": 184, "symmetry": "B2", "area_percent_of_strongest": null, "kinetic_energy_and_motion": "K 78%"}, {"frequency_cm-1": 187, "symmetry": "A1", "area_percent_of_strongest": null, "kinetic_energy_and_motion": "K 78%, Nb 16%"}, {"frequency_cm-1": 188, "symmetry": "B1", "area_percent_of_strongest": null, "kinetic_energy_and_motion": "K 77%"}, {"frequency_cm-1": 256, "symmetry": "B2", "area_percent_of_strongest": null, "kinetic_energy_and_motion": "O 90%"}, {"frequency_cm-1": 271, "symmetry": "B2", "area_percent_of_strongest": null, "kinetic_energy_and_motion": "O 77%, Nb 23%"}, {"frequency_cm-1": 277, "symmetry": "A2", "area_percent_of_strongest": null, "kinetic_energy_and_motion": "O 100%"}, {"frequency_cm-1": 291, "symmetry": "A1", "area_percent_of_strongest": null, "kinetic_energy_and_motion": "O 85%, Nb 15%"}, {"frequency_cm-1": 294, "symmetry": "A1", "area_percent_of_strongest": null, "kinetic_energy_and_motion": "O 85%, Nb 15%"}, {"frequency_cm-1": 497, "symmetry": "B1", "area_percent_of_strongest": null, "kinetic_energy_and_motion": "O 100%; stretches Nb–O"}, {"frequency_cm-1": 535, "symmetry": "B2", "area_percent_of_strongest": null, "kinetic_energy_and_motion": "O 99%; stretches Nb–O"}, {"frequency_cm-1": 603, "symmetry": "A1", "area_percent_of_strongest": null, "kinetic_energy_and_motion": "O 98%; stretches Nb–O"}], "optical_modes_by_where_symmetry_allows_them": {"Raman": "A2", "Raman and infrared": "4A1 + 3B1 + 4B2"}, "mean_electronic_permittivity": 4.89}, "measured": ["The measured highest Raman-active phonon that isn't an LO mode is about 602 cm⁻¹, at room temperature, by Raman scattering, on a polycrystal (Zhang et al., Nanomaterials, 2021).", "A measured frequency includes anharmonicity, which a harmonic one leaves out, and a mode that the measurement doesn't see can lie higher.", "Measured: electronic permittivity 4.69.", "Measured: electronic permittivity 4.5 (single crystal, at 1060 nm, square of refractive index at 1.06 um)."], "structure": {"cell": {"a": 3.966, "b": 5.716, "c": 5.742}, "sites": [["K", "2a", 0, 0, 0], ["Nb", "2b", 0.5, 0, 0.4854], ["O", "2a", 0, 0, 0.5226], ["O", "4e", 0.5, 0.2463, 0.2703]], "relaxed_in": "r²SCAN", "starting_structure": "a measured one from the Crystallography Open Database"}, "ground_state": {"method": "r²SCAN", "program": "dft", "energy_above_hull_meV_per_atom": 0, "magnetic_order": "none"}, "notes_on_the_results": {"notes": ["By the unsettled areas, the line of largest area above 50 cm⁻¹, at 603 cm⁻¹ and of symmetry A1, has an efficiency of 1208 × 10⁻⁹ per cm and steradian, and 25% of the area of all the transverse lines above 50 cm⁻¹. Together, they have 4918 × 10⁻⁹ per cm and steradian.", "The line at 291 cm⁻¹ is 94% as strong as the strongest, so a small error could make them change places.", "No strongest line or area counts as a value, since the lowest mode, which came out slightly imaginary, may really be among the lines.", "In the vibration at 603 cm⁻¹, with the largest move of an atom taken as 0.1 Å, the first-order changes of length include −0.10 to +0.10 Å for Nb–O (1.87 to 2.19 Å long, and changing most at 1.87) and −0.04 to +0.04 Å for K–O (2.74 to 3.00 Å long, and changing most at 2.74).", "For the three strongest lines by the unsettled areas, the sites with at least 15% of the kinetic energy are: O2 (91%) in the A1 line at 603 cm⁻¹; O1 (81%) and Nb (15%) in the A1 line at 291 cm⁻¹; O2 (75%) and Nb (23%) in the B2 line at 271 cm⁻¹. An element's sites are numbered in the structure's order.", "The lowest frequency is too near zero to tell whether the crystal would distort, since for such a vibration a real one under 53 cm⁻¹ can't be told from an imaginary one.", "Polar modes are given at their transverse frequencies, with only the Raman area that is scattered within about 15 cm⁻¹ of those. Their longitudinal and oblique waves scatter at other frequencies, up to 826 cm⁻¹, and are left out of the lines, the total and the shares."]}, "run_times": {"this_property": ["r²SCAN DFPT Γ-point phonons, permittivity and Born charges with their ground state (5 atoms, 128 k-points, further k-points of its own for the field's response): 42 s on 4 vCPUs (Intel Xeon Platinum 8259CL).", "r²SCAN DFPT Γ-point phonons with their ground state (5 atoms, 600 k-points): 29 s on 4 vCPUs (Intel Xeon 6975P-C).", "r²SCAN DFPT Raman tensors and χ⁽²⁾ with their ground state (5 atoms, 4×4×4 k-mesh, 9×9×9 k-mesh for the density and further k-points of its own for the field's response): 42 s on 16 vCPUs (Intel Xeon).", "Together these used 16 vCPU-minutes."]}}